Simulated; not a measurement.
{"material": "amorphous SiO₂/largely crystalline HfO₂ with an oxide layer of 75% Ta and 25% P", "family": "dipole layers between amorphous silica and largely crystalline hafnia", "design": {"dopant": "Ta", "codopant": "P", "share": 25}, "added_cations_1e14_per_cm2": {"P": 1.81, "Ta": 5.44}, "method": "Learned potentials made this structure. NEP89 quenched the two films, and PET-MAD relaxed them, and then, with every mass set to 25 u, melted the middle of the stack at 5000 K, held it at 3200 K for 4.5 ps, cooled it to 1400 K in 9 ps and then to 100 K, and relaxed it. r²SCAN at 500 eV (PAW, Γ point, dipole correction) then relaxed it for up to 12 steps, towards 0.12 eV/Å. Atoms tagged 0 stayed where the potentials put them, and those tagged 2 moved as one body. The undoped stacks' and crystalline oxides' values were calculated beforehand in the DFT code, with the same PAW files. A threshold shift is the vacuum step of a blank, which is the same stack with a layer of HfO₂, less this stack's. In trials with P alone, no chain of bonds joined the silica to the hafnia in 3 of 16 cells. The shift of such a cell is that of two separate faces with the oxide between them, and not of a bonded gate stack.", "check_against_measurements": "This method missed its check: for six elements, differences between mean shifts were 0.32 V off, where 0.25 was allowed and predicting no change gives 0.44. That supports a large change's direction, and not its size. The other quantities are unchecked.", "limits": "There is no silicon channel, gate metal or fixed charge, and the layer was put at the interface by hand. The potentials have no explicit long-range electrostatics. PET-MAD's energies favour large dipoles more than r²SCAN's do, so it probably exaggerates differences between layers. The slab's free faces can set its gap. The melt's height is fixed by an assumed volume for each oxide, which the added thickness mostly repeats.", "note": "This is one small glass. Its step scatters from glass to glass by 0.6 to 1.2 V, depending on the layer, so only the mean of many is a prediction. A state's shares are as the DFT code divides it among the atoms, and another division would give other shares.", "zero_of_the_shifts": "The blank only adds HfO₂ to HfO₂, which should shift nothing, yet its vacuum step lies 0.26 ± 0.05 V from that of the stack with no layer, for an unknown cause. So the zero of these shifts is unsure by about that much, and those from the blank were mostly more negative than the measured ones. This layer's mean shift is negative from the blank and positive from the stack with no layer, so the calculation doesn't show which way it moves a threshold.", "threshold_shift_of_all_cells_V": {"mean": -0.209, "standard_error": 0.077, "cells": 125, "mean_from_the_stack_with_no_layer": 0.042}, "r2SCAN": {"vacuum_step_hafnia_less_silica_eV": -1.59, "slab_gap_eV": 4.144, "highest_filled_state_shares": {"O": 0.95, "Si": 0.0, "Hf": 0.01, "P": 0.04, "Ta": 0.0}, "lowest_empty_state_shares": {"O": 0.36, "Si": 0.01, "Hf": 0.03, "P": 0.01, "Ta": 0.6}, "threshold_shift_V": 0.563, "largest_force_left_eV_per_angstrom": 0.04, "dopants": {"P": {"effective_coordination_number": 3.8, "oxygen_bond_angstrom": 1.536, "share_of_its_oxygens_on_Si": 0.14, "share_of_its_oxygens_on_Hf": 0.29}, "Ta": {"effective_coordination_number": 4.73, "oxygen_bond_angstrom": 1.909, "share_of_its_oxygens_on_Si": 0.25, "share_of_its_oxygens_on_Hf": 0.46}}, "Si_O_Si_bridges": 44, "oxygens_on_one_Si": 8, "O_O_bonds": 0}, "structure_from_the_learned_potentials": {"cell_angstrom": [10.5, 10.5, 30.0], "elements": "O Si O Si O O O O O O Si O Si O O O O Si O Si O O O Si O O Si O O O O Si Si Si O O Si O Si O O O O O O O Si Si Si O Si O Si Si O Si O O O O Si O Si Si O O O O O O Si O O Hf O O O O O O O Hf O O Hf O O Hf Hf Hf Hf O O O O O Hf O O O O O Hf O Hf Hf Hf O Hf O Hf Hf O O O Hf O Hf Hf O O O O Hf O O O O O O Hf O O Hf O O Hf O O Hf Hf O O O P O O O Ta O O O O O O O Ta Ta Ta O O O O O P Ta O O O O O Ta", "tags": "1000110001011011010110111001100111110001110011100010011110000100000001001121121222111222111222112121122121211221121121122122122221122211211222111111111111111111111111111111", "positions_angstrom": [[1.223, 3.853, 9.474], [8.499, 0.38, 6.476], [6.005, 5.307, 8.068], [9.253, 5.872, 7.011], [6.898, 9.352, 12.056], [6.645, 3.945, 10.337], [2.183, 1.842, 8.257], [8.112, 10.235, 7.919], [0.698, 2.908, 6.336], [6.483, 0.766, 10.03], [9.8, 2.844, 7.183], [8.228, 7.428, 10.729], [1.017, 2.261, 9.276], [5.594, 0.103, 7.45], [2.276, 5.708, 11.056], [0.333, 1.505, 13.274], [1.512, 9.627, 7.925], [5.967, 9.892, 10.837], [10.091, 1.973, 8.52], [9.521, 6.976, 9.853], [4.363, 3.746, 9.878], [7.318, 10.379, 5.464], [9.501, 9.166, 12.286], [3.357, 5.995, 12.255], [10.254, 5.555, 14.776], [7.854, 5.862, 6.178], [1.434, 7.113, 6.162], [8.181, 9.348, 15.157], [2.992, 8.403, 9.82], [1.994, 0.681, 5.896], [9.397, 4.352, 7.55], [0.44, 8.548, 11.804], [1.279, 2.184, 12.151], [0.986, 4.783, 10.768], [7.967, 7.192, 13.288], [4.435, 9.982, 11.394], [5.011, 2.874, 6.261], [5.503, 6.865, 5.961], [4.252, 7.87, 5.968], [6.2, 9.009, 9.473], [1.799, 9.451, 11.859], [1.048, 1.501, 10.697], [9.069, 6.907, 8.274], [4.816, 9.271, 5.253], [0.18, 8.076, 10.252], [3.73, 7.576, 12.167], [5.25, 3.79, 11.281], [2.5, 8.381, 8.317], [2.096, 2.129, 6.652], [8.59, 2.023, 6.454], [3.237, 8.867, 11.336], [5.71, 4.23, 5.68], [5.738, 3.947, 8.944], [8.128, 8.293, 12.092], [3.626, 3.005, 14.982], [0.384, 1.699, 14.879], [10.118, 5.589, 10.447], [1.685, 7.072, 7.781], [0.053, 6.23, 6.043], [9.991, 10.393, 6.17], [1.025, 9.971, 6.395], [4.69, 5.088, 12.092], [6.66, 10.376, 8.631], [6.28, 5.552, 6.467], [3.852, 8.416, 7.435], [5.303, 1.534, 5.379], [3.381, 3.003, 6.227], [5.571, 2.79, 7.806], [1.128, 8.597, 5.567], [0.819, 3.751, 12.033], [5.718, 0.02, 5.826], [2.946, 6.941, 5.476], [8.102, 2.682, 20.82], [7.881, 9.593, 19.09], [6.365, 9.264, 22.928], [6.466, 5.548, 19.035], [9.914, 10.456, 19.165], [6.362, 4.017, 22.929], [1.244, 2.728, 20.758], [8.115, 3.691, 24.74], [8.114, 8.942, 24.74], [4.612, 5.132, 23.222], [8.483, 4.162, 17.16], [6.261, 8.303, 18.933], [9.81, 1.488, 20.585], [9.863, 9.265, 22.924], [1.121, 1.249, 24.687], [8.113, 10.38, 23.214], [9.177, 4.087, 15.426], [2.864, 1.502, 20.714], [8.162, 4.106, 19.21], [9.866, 1.291, 22.733], [4.615, 1.249, 24.687], [2.861, 4.018, 22.93], [9.87, 2.893, 19.115], [2.757, 0.327, 19.121], [4.615, 10.379, 23.215], [4.537, 0.177, 21.094], [1.112, 3.689, 24.747], [2.797, 8.276, 19.375], [4.414, 2.736, 20.412], [6.364, 6.541, 22.738], [2.863, 7.795, 24.319], [9.916, 5.465, 19.104], [2.863, 2.542, 24.314], [4.85, 4.334, 19.148], [9.864, 2.545, 24.315], [4.303, 4.298, 17.211], [9.776, 6.685, 20.676], [1.109, 8.942, 24.741], [1.114, 5.13, 23.222], [1.003, 4.191, 19.403], [3.657, 0.183, 14.604], [2.866, 1.295, 22.727], [8.234, 7.983, 20.418], [2.99, 6.692, 20.633], [4.609, 3.689, 24.743], [6.432, 6.894, 20.526], [4.57, 9.402, 19.306], [9.867, 4.014, 22.928], [8.107, 1.252, 24.684], [1.117, 5.529, 21.112], [1.12, 6.502, 24.691], [1.112, 10.381, 23.214], [0.72, 3.2, 15.374], [2.868, 6.545, 22.735], [2.862, 9.27, 22.932], [9.863, 6.541, 22.737], [8.116, 6.501, 24.693], [7.704, 0.524, 17.277], [6.324, 1.65, 20.58], [6.362, 1.292, 22.728], [4.615, 8.939, 24.74], [6.365, 7.793, 24.319], [2.371, 8.185, 15.108], [8.09, 5.41, 21.053], [9.864, 7.797, 24.316], [4.698, 5.433, 21.016], [4.695, 7.93, 20.835], [6.362, 2.544, 24.312], [8.116, 5.131, 23.22], [4.614, 6.498, 24.697], [1.124, 0.168, 21.084], [6.432, 3.008, 18.992], [8.863, 8.171, 16.018], [2.866, 5.235, 19.256], [5.737, 6.675, 14.43], [7.917, 6.944, 15.753], [2.678, 4.014, 16.378], [1.886, 3.219, 17.845], [5.341, 2.572, 12.354], [1.951, 5.69, 16.207], [9.159, 1.84, 15.138], [7.632, 4.925, 14.359], [8.77, 8.494, 17.481], [4.05, 9.535, 17.224], [1.225, 6.686, 14.587], [2.637, 9.732, 16.051], [7.676, 0.646, 15.522], [6.186, 0.264, 19.188], [10.245, 7.999, 15.479], [6.116, 1.301, 14.766], [8.067, 0.176, 20.966], [2.802, 1.976, 12.628], [7.166, 6.399, 14.391], [4.291, 1.765, 13.828], [1.191, 0.58, 15.627], [2.609, 5.695, 13.667], [0.578, 8.101, 20.305], [0.704, 7.342, 12.851], [1.303, 9.301, 17.434], [1.212, 9.563, 19.271]]}, "structure_after_r2SCAN": {"cell_angstrom": [10.5, 10.5, 30.0], "elements": "O Si O Si O O O O O O Si O Si O O O O Si O Si O O O Si O O Si O O O O Si Si Si O O Si O Si O O O O O O O Si Si Si O Si O Si Si O Si O O O O Si O Si Si O O O O O O Si O O Hf O O O O O O O Hf O O Hf O O Hf Hf Hf Hf O O O O O Hf O O O O O Hf O Hf Hf Hf O Hf O Hf Hf O O O Hf O Hf Hf O O O O Hf O O O O O O Hf O O Hf O O Hf O O Hf Hf O O O P O O O Ta O O O O O O O Ta Ta Ta O O O O O P Ta O O O O O Ta", "tags": "1000110001011011010110111001100111110001110011100010011110000100000001001121121222111222111222112121122121211221121121122122122221122211211222111111111111111111111111111111", "positions_angstrom": [[1.21, 3.878, 9.468], [8.499, 0.38, 6.476], [6.005, 5.307, 8.068], [9.253, 5.872, 7.011], [6.903, 9.474, 12.03], [6.635, 3.998, 10.338], [2.183, 1.842, 8.257], [8.112, 10.235, 7.919], [0.698, 2.908, 6.336], [6.471, 0.81, 9.992], [9.8, 2.844, 7.183], [8.241, 7.525, 10.709], [1.016, 2.282, 9.272], [5.594, 0.103, 7.45], [2.252, 5.732, 11.073], [0.368, 1.598, 13.289], [1.512, 9.627, 7.925], [5.946, 9.96, 10.819], [10.091, 1.973, 8.52], [9.524, 7.039, 9.838], [4.356, 3.786, 9.868], [7.318, 10.379, 5.464], [9.514, 9.318, 12.198], [3.31, 6.059, 12.278], [10.163, 5.817, 14.73], [7.854, 5.862, 6.178], [1.434, 7.113, 6.162], [8.169, 9.599, 15.061], [2.993, 8.416, 9.816], [1.994, 0.681, 5.896], [9.397, 4.352, 7.55], [0.439, 8.662, 11.735], [1.26, 2.283, 12.13], [0.957, 4.828, 10.75], [7.989, 7.38, 13.268], [4.42, 10.038, 11.367], [5.011, 2.874, 6.261], [5.503, 6.865, 5.961], [4.252, 7.87, 5.968], [6.184, 9.031, 9.485], [1.801, 9.552, 11.805], [1.039, 1.548, 10.704], [9.069, 6.907, 8.274], [4.816, 9.271, 5.253], [0.186, 8.144, 10.198], [3.693, 7.634, 12.162], [5.234, 3.871, 11.271], [2.5, 8.381, 8.317], [2.096, 2.129, 6.652], [8.59, 2.023, 6.454], [3.229, 8.922, 11.318], [5.71, 4.23, 5.68], [5.738, 3.947, 8.944], [8.146, 8.435, 12.044], [3.587, 3.153, 14.995], [0.377, 1.978, 14.861], [10.108, 5.653, 10.428], [1.685, 7.072, 7.781], [0.053, 6.23, 6.043], [9.991, 10.393, 6.17], [1.025, 9.971, 6.395], [4.644, 5.145, 12.103], [6.66, 10.376, 8.631], [6.28, 5.552, 6.467], [3.852, 8.416, 7.435], [5.303, 1.534, 5.379], [3.381, 3.003, 6.227], [5.571, 2.79, 7.806], [1.128, 8.597, 5.567], [0.723, 3.818, 12.011], [5.718, 0.02, 5.826], [2.946, 6.941, 5.476], [8.03, 3.171, 20.688], [7.805, 10.056, 18.979], [6.276, 9.801, 22.798], [6.381, 6.026, 18.908], [9.844, 10.932, 19.025], [6.274, 4.554, 22.799], [1.172, 3.237, 20.642], [8.026, 4.228, 24.61], [8.026, 9.48, 24.611], [4.524, 5.669, 23.093], [8.426, 4.51, 17.061], [6.187, 8.781, 18.821], [9.742, 1.973, 20.45], [9.775, 9.802, 22.795], [1.032, 1.786, 24.558], [8.024, 10.917, 23.085], [9.102, 4.341, 15.34], [2.774, 1.991, 20.568], [8.085, 4.58, 19.101], [9.778, 1.828, 22.604], [4.526, 1.786, 24.557], [2.772, 4.555, 22.8], [9.811, 3.369, 18.997], [2.664, 0.795, 18.974], [4.526, 10.916, 23.086], [4.445, 0.683, 20.965], [1.023, 4.226, 24.618], [2.723, 8.769, 19.302], [4.325, 3.224, 20.279], [6.275, 7.078, 22.608], [2.774, 8.332, 24.19], [9.831, 5.942, 18.973], [2.774, 3.079, 24.185], [4.769, 4.812, 19.018], [9.775, 3.082, 24.186], [4.241, 4.684, 17.087], [9.692, 7.169, 20.543], [1.021, 9.479, 24.612], [1.025, 5.667, 23.092], [0.934, 4.677, 19.271], [3.617, 0.343, 14.465], [2.778, 1.832, 22.598], [8.155, 8.466, 20.307], [2.903, 7.172, 20.51], [4.521, 4.226, 24.614], [6.352, 7.375, 20.398], [4.498, 9.873, 19.21], [9.778, 4.551, 22.799], [8.018, 1.789, 24.555], [1.033, 6.022, 20.973], [1.031, 7.039, 24.562], [1.024, 10.918, 23.084], [0.698, 3.5, 15.285], [2.78, 7.082, 22.605], [2.774, 9.807, 22.803], [9.775, 7.078, 22.608], [8.027, 7.038, 24.563], [7.668, 0.83, 17.163], [6.237, 2.141, 20.446], [6.273, 1.829, 22.599], [4.526, 9.476, 24.611], [6.276, 8.33, 24.19], [2.323, 8.415, 15.049], [8.005, 5.91, 20.932], [9.775, 8.334, 24.187], [4.612, 5.931, 20.89], [4.621, 8.416, 20.722], [6.273, 3.081, 24.183], [8.027, 5.668, 23.09], [4.525, 7.036, 24.567], [1.042, 0.67, 20.952], [6.352, 3.492, 18.877], [8.825, 8.447, 15.971], [2.789, 5.723, 19.122], [5.713, 6.986, 14.379], [7.881, 7.213, 15.723], [2.617, 4.298, 16.293], [1.876, 3.565, 17.81], [5.367, 2.648, 12.322], [1.819, 5.962, 16.219], [9.162, 2.101, 15.084], [7.535, 5.169, 14.332], [8.717, 8.821, 17.422], [3.994, 9.898, 17.132], [1.172, 6.91, 14.568], [2.585, 9.995, 15.963], [7.668, 0.893, 15.411], [6.106, 0.747, 19.064], [10.214, 8.247, 15.445], [6.09, 1.52, 14.707], [7.989, 0.675, 20.83], [2.805, 2.214, 12.561], [7.128, 6.658, 14.368], [4.259, 1.956, 13.796], [1.252, 0.956, 15.677], [2.564, 5.814, 13.71], [0.488, 8.591, 20.195], [0.683, 7.465, 12.791], [1.225, 9.597, 17.332], [1.129, 10.027, 19.134]]}, "run_times": ["melt and quench of 2 cells with the learned potential PET-MAD, 64 runs (172 atoms): 3,131 to 8,071 s each on 4 vCPUs (AMD EPYC).", "r²SCAN relaxation, 128 runs (172 atoms): 114 to 1,486 s each on 16 vCPUs (AMD EPYC, Intel Xeon).", "HSE06 single point, 4 runs (172 atoms): 612 to 1,026 s each on 16 vCPUs (AMD EPYC, Intel Xeon)."]}